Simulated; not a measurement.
{"formula": "BaPbO3", "space_group": "I4/mcm", "property": "refractive index and optical absorption", "method": {"name": "r²SCAN by independent particles, moved to HSE06's gap, without excitons, local fields, phonons or spin–orbit coupling", "program": "dft"}, "notes": ["Optical spectrum by independent particles, in the DFT code with r²SCAN, without excitons, local fields, phonons or spin–orbit coupling. Every transition is moved up by 0.21 eV, which makes the least direct gap 0.34 eV, as in HSE06. That is also its band gap."], "caution": "Some of these results are doubtful; see the notes after them.", "structure": {"cell": {"a": 6.017, "c": 8.707}, "sites": [["Ba", "4b", 0, 0.5, 0.25], ["Pb", "4c", 0, 0, 0], ["O", "4a", 0, 0, 0.25], ["O", "8h", 0.2022, 0.7022, 0]], "relaxed_in": "r²SCAN", "starting_structure": "a calculated one from the Materials Project"}, "values": {"refractive_index_at_589_nm": null, "onset_of_direct_absorption_at_1_per_μm_eV": null}, "ground_state": {"method": "r²SCAN", "program": "dft", "energy_above_hull_meV_per_atom": 0, "magnetic_order": "none"}, "notes_on_the_results": {"notes": ["The unshifted direct gap is under 0.15 eV. The dipoles grow as one over that gap, and a shift doesn't shrink them, so the absorption near the edge can be far too high. So none of the figures in these notes is given as a value.", "The transition across r²SCAN's least direct gap, at Γ, is forbidden or nearly so: its Kane energy 2|p|²/m is under 0.01 eV. The first one at that point whose mean Kane energy is 1 eV or more lies 0.57 eV higher.", "Averaged over polarisations, absorption reaches 1 per μm (10⁴ cm⁻¹) at 0.92 eV, which is 0.58 eV above the band gap of 0.34 eV, and 10 per μm at 1.60 eV. At 589 nm (2.10 eV) it is 12 per μm. Direct absorption that is under 1 per μm, but can still matter in a thick piece, begins at the least direct gap of 0.34 eV.", "The polarisations' onsets lie close together: their spread, from where one reaches 1 per μm to where all do, is 0.03 eV.", "Up to 7 eV, the mean ε₂, smoothed by 0.1 eV, has peaks of 3.1 at 1.6 eV and 4.4 at 5.1 eV.", "With the ions held, the mean permittivity is 6.79 in the static limit, for a long-wave index of 2.61 and a birefringence of 0.001. At 589 nm the mean refractive index is 2.36 (2.36 across c and 2.37 along c), with a birefringence of 0.017. That photon's energy lies above the direct gap, so the index there is the real part of a complex one, and can change fast with the wavelength. The mean index doesn't rise from 656 nm to 486, where it is 2.43 and 2.40, so it has no Abbe number.", "Sunlight (AM1.5G) offers 68.2 mA/cm² above the band gap of 0.34 eV, of which a film 500 nm thick on a mirror, with no reflection at its front, absorbs 51.8. With only the radiative loss of a perfect absorber with that gap, the film's efficiency would be 4.8%.", "The shift exceeds the gap that it corrects, so the strength of the absorption near the edge is uncertain. With Pb, spin–orbit coupling could lower the edge by anything from almost nothing to about 1.2 eV, and no value from this spectrum is corrected for that. If p, d or f levels of Pb form a band edge, spin–orbit coupling mixes them, which can brighten a weak or forbidden transition, though not one that parity forbids.", "The remaining notes are on the crystal's structure and ground state.", "In r²SCAN, a gap as narrow as this crystal's is often half the real one, or less."], "on_the_method": {"known_error": "Our tests don't cover a spectrum that fails its checks."}}, "run_times": {"this_property": ["HSE06 single point with band energies, 3 runs (10 atoms, 5×5×5 k-mesh): from 17 s (bands at 3 k-points) to 21 s (bands at 5 k-points) on 16 vCPUs (AMD EPYC), summing to 58 s.", "r²SCAN single point with independent-particle optics (10 atoms, 200 k-points, 100-point k-mesh for the optics, 86 bands, k·p interpolation between the k-points): 34 s on 4 vCPUs (AMD EPYC).", "r²SCAN single point with independent-particle optics (10 atoms, 200 k-points, 1 k-point for the optics, 23 empty bands): 11 s on 4 vCPUs (AMD EPYC).", "Together these used 18 vCPU-minutes."]}}